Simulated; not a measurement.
{"formula": "Sm3BeCrS7", "space_group": "P6_3", "property": "spontaneous polarisation and its reversal", "method": {"name": "r²SCAN, by the Berry phase along a path from a relaxed non-polar structure, at 0 K", "program": "Our DFT code, with our own scripts for that structure, the path, the branch and the barrier", "known_error": "The error of these figures isn't known, since our tests against measurement counted no such run."}, "notes": ["Of six far references that were found, DFT was given only the two that a learned potential, PET-OMat, chose after relaxing each itself. No value here is the potential's.", "References were sought only in the crystal's primitive cell. An antipolar order that needs a larger cell wasn't tried, and could lie far lower, even below the crystal.", "The search can miss a real ferroelectric, as in our tests it did NaNO₂, which reverses by turning its groups.", "The remaining notes are on the crystal's structure and ground state.", "Sm is calculated as trivalent, with its 4f electrons held in the core, so their moment and levels are left out. Its PAW file is pslibrary's, regenerated with an added f projector that was set by agreement with VASP.", "Sm's empty 4f level may really lie below the conduction band, and narrow the gap.", "r²SCAN can choose the wrong magnetic order, or give one to a crystal that really has none."], "caution": "Some of these results are doubtful; see the notes after them.", "structure": {"cell": {"a": 9.753, "c": 6.05}, "sites": [["Sm", "6c", 0.1538, 0.3934, 0], ["Be", "2b", "1/3", "2/3", 0.413], ["Cr", "2a", 0, 0, 0.322], ["S", "2b", "1/3", "2/3", 0.7608], ["S", "6c", 0.0906, 0.223, 0.5779], ["S", "6c", 0.1032, 0.58, 0.2832]], "relaxed_in": "r²SCAN", "starting_structure": "a calculated one from the Materials Project"}, "values": {"spontaneous_polarisation_μC_per_cm2": null, "switching_barrier_upper_bound_meV_per_atom": null, "polar_well_depth_upper_bound_meV_per_atom": null, "ideal_switching_field_upper_bound_MV_per_cm": null}, "ground_state": {"method": "r²SCAN", "program": "our DFT code", "energy_above_hull_meV_per_atom": 34, "magnetic_order_without_4f_moments": "antiferromagnetic"}, "notes_on_the_results": {"notes": ["This run failed a check, so its figures are only in these notes, as calculated, and aren't given as values. The route that was found is so long and so high that it says little of the crystal's own polarisation.", "The polarisation came out as 24.9 μC/cm², along −c. The polarisation is the change from the reference, a non-polar structure halfway to the reversed crystal, on the one branch that the Berry phase follows over 10 points of a path from there to the crystal, which are interpolated and not relaxed. It is the charge that this route carries, and one that moves other atoms, or turns whole molecules, can give another size or the opposite sign.", "Relaxed with its symmetry held, the reference has space group P-1, and came out 206 meV per atom above the crystal.", "With its own axes and origin, it has a = 6.197 Å, b = 9.593 Å, c = 9.692 Å, alpha = 60.69°, beta = 85.27° and gamma = 87.74°, with Sm at 2i (0.184, 0.8051, 0.7922), Sm at 2i (0.2655, 0.4035, 0.8052), Sm at 2i (0.3096, 0.807, 0.3919), Be at 2i (0.2484, 0.2212, 0.3867), Cr at 1a (0, 0, 0), Cr at 1d (0.5, 0, 0), S at 1b (0, 0, 0.5), S at 1c (0, 0.5, 0), S at 1f (0.5, 0, 0.5), S at 1h (0.5, 0.5, 0.5), S at 2i (0.0054, 0.369, 0.3954), S at 2i (0.2318, 0.112, 0.1115), S at 2i (0.2526, 0.7742, 0.1102), S at 2i (0.2662, 0.1126, 0.7778) and S at 2i (0.4729, 0.3674, 0.216).", "From the reference to the crystal, the crystal's sites move along the polarisation by Sm +0.30, Be +0.82, Cr −0.14, S1 +0.13, S2 −0.17 and S3 +0.13 Å, measured from the mean of the S atoms. The largest shift in any direction is 1.32 Å, of Be.", "Barrier to reversal: 206 meV per atom, since the reference is the top of the path. Another route could be easier.", "Ideal switching field: 97.7 MV/cm, from the path's steepest slope of the energy against the polarisation, with the whole crystal turning over at once. Real crystals switch at far lower fields, by moving the walls between domains, if they don't break down first.", "The path has a gap at every point that was calculated, and the reference's is 0.58 eV.", "Another reference, in space group P6_3/m, lies 221 meV per atom above the crystal. Its unrelaxed path's barrier is 246 meV per atom. By that route the polarisation would be 52.9 μC/cm² along +c, since other atoms end in other places, and so more or less charge is carried across the crystal.", "The search found only far references, which take a large shear, or a shift of over 1.2 Å for some atom or 0.56 Å as a root mean square. A real crystal may well not switch by so long a route.", "The remaining notes are on the crystal's structure and ground state.", "Without a U, the gap in r²SCAN of a compound with moments on an open d shell can be several times too narrow."]}, "run_times": {"this_property": ["The learned potential PET-OMat, screening of polarisation-switching paths (24 atoms, 6 paths): 27 s on 4 vCPUs (AMD EPYC).", "Our DFT code, r²SCAN relaxation, 4 runs (24 atoms, spin-polarised): from 15 s (45 k-points, 2 steps) to 49 s (24 k-points, 11 steps) on 16 vCPUs (AMD EPYC), summing to 2.1 min.", "Our DFT code, r²SCAN single point, 2 runs (24 atoms, spin-polarised): 18 s (112 k-points) and 35 s (96 k-points) on 16 vCPUs (AMD EPYC).", "Our DFT code, r²SCAN single point with band energies, 4 runs (24 atoms, spin-polarised): from 23 s (112 k-points, bands at 4 k-points) to 68 s (96 k-points, bands at 169 k-points) on 16 vCPUs (AMD EPYC), summing to 2.5 min.", "Our DFT code, r²SCAN single point with Berry-phase polarisation, 20 runs (24 atoms, 45 k-points, spin-polarised): 14 to 36 s each on 16 vCPUs (AMD EPYC), summing to 8.3 min.", "Together these used 3.7 vCPU-hours."]}}